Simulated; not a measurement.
{"formula": "La2Ag3Al5", "space_group": "Ibam", "property": "Bader charges", "method": {"name": "r²SCAN, with Bader's analysis of the density", "program": "our DFT code", "known_error": "In our tests on over 100 crystals, our DFT code's and VASP's mean charges of an element differed by 0.01 e in the median, and by about 0.3 e at most, in perchlorates, where our DFT code's match a calculation with all the electrons."}, "notes": ["Sites are numbered by element in the order of the structure's list, and are given only where an element's atoms differ by 0.05 e or more.", "A Bader charge is not an oxidation state: in a salt it's usually smaller, and in an alloy it also counts how the atoms share the space.", "Our own script averages the atoms' charges, and gives any maximum of the density on a bond between two like atoms of a non-metal or metalloid to those atoms.", "Electrons between the atoms, as in an electride, count as an atom's unless the density has a maximum there."], "structure": {"cell": {"a": 10.88, "b": 12.514, "c": 6.23}, "sites": [["La", "8j", 0.241, 0.3712, 0], ["Ag", "4a", 0, 0, 0.25], ["Ag", "8j", 0.123, 0.6291, 0], ["Al", "4b", 0.5, 0, 0.25], ["Al", "8g", 0, 0.2398, 0.25], ["Al", "8j", 0.1422, 0.1169, 0]], "relaxed_in": "r²SCAN", "starting_structure": "a calculated one from the Alexandria database"}, "values": {"mean_charges_e": {"La": 1.47, "Ag": -1.82, "Al": 0.51}, "charges_of_unlike_sites_e": {"Ag1": -1.29, "Ag2": -2.09, "Al1": 0.97, "Al2": 0.37, "Al3": 0.41}, "mean_basin_volumes_Å3": {"La": 23.5, "Ag": 28.4, "Al": 16.0}}, "ground_state": {"method": "r²SCAN", "program": "our DFT code", "energy_above_hull_meV_per_atom": 5, "magnetic_order": "none"}, "run_times": {"this_property": ["Our DFT code, r²SCAN single point with Bader charges (20 atoms, 256 k-points): 27 s on 16 vCPUs (AMD EPYC)."]}}